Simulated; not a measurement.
{"formula": "MgSi", "space_group": "Cmcm", "property": "optical response and colour of a metal", "method": {"name": "r²SCAN", "program": "dft", "known_error": "In our tests on 21 metals, its reflectance near 633 nm missed the measured one by 4 percentage points in the median, but by 19 to 28 in copper, TiN and AuAl₂, and in an earlier test by 38 in VN."}, "notes": ["The spectrum is that of independent particles, without local fields or spin–orbit coupling. The free electrons' damping isn't calculated, but taken as 0.1 eV. The transitions between bands are smeared by 0.1 eV, and their lifetimes, which would smooth peaks and dips, are left out.", "A reflectance is a flat surface's at normal incidence, and the colour is that of its mirror reflection in daylight. They and ε are means over polarisations. The film is free-standing and has that mean ε, and the sunlight is AM1.5G. The sphere is far smaller than the wavelength, and a value for a range is a mean over photon energy. The dip is the lowest clear local minimum from 390 to 750 nm, and its place is only rough.", "The lowest plasmon is taken as the first energy at which ε₁ rises through zero with an ε₂ under 2, or under 5 if that zero is sharp. The strongest peak of energy loss can lie far higher. Over 8 eV ε₁ often grazes zero, so the plasmon can be many eV wide, and another zero could have counted. Its energy hasn't been tested against measurement."], "caution": "The crystal's structure or ground state is in some doubt; see the notes after the results.", "values": {"unscreened_plasma_energy_of_free_electrons_eV": 5.4, "least_unscreened_plasma_energy_over_polarisations_eV": 3.91, "polarisation_of_plasmon_and_onset": "along a", "lowest_plasmon_eV": 15.1, "interband_onset_eV": null, "reflectance_percent": {"450 nm": 61, "550 nm": 47, "633 nm": 44, "650 nm": 43}, "permittivity_at_633_nm": {"ε1": 16, "ε2": 14}, "dip_in_reflectance": {"wavelength_nm": 710, "reflectance_percent": 40}, "interband_ε2": {"0.5 eV": 16, "0.75 eV": 8.8, "1 eV": 6.2, "1.25 eV": 6.0, "1.5 eV": 7.3, "2 eV": 14, "3 eV": 32, "5 eV": 6.9}, "colour_CIELAB": {"L*": 75, "a*": 0, "b*": -12, "C*": 12}, "sunlight_absorbed_by_an_opaque_piece_percent": 45, "daylight_through_a_10_nm_film_percent": 19, "width_of_hyperbolic_range_eV": 0.26, "absorption_of_a_small_sphere_in_water_um2_per_um3": {"400 to 700 nm": 7.1, "700 to 1350 nm": 8.2}, "mean_interband_ε2_from_800_to_2500_nm": 8.2}, "structure": {"cell": {"a": 4.326, "b": 11.751, "c": 5.864}, "sites": [["Mg", "4c", 0, 0.0573, 0.25], ["Mg", "4c", 0, 0.7786, 0.25], ["Si", "8f", 0, 0.4008, 0.0478]], "relaxed_in": "r²SCAN", "starting_structure": "a calculated one from the Alexandria database"}, "ground_state": {"method": "r²SCAN", "program": "dft", "energy_above_hull_meV_per_atom": 157, "magnetic_order": "none"}, "notes_on_the_results": {"notes": ["The free electrons' plasma energy is 5.40 eV (6.6 along a, 3.9 along b and 5.3 along c). The plasmon is given for light polarised along a, where the crystal conducts best. That polarisation's ε₁ first rises through zero at 1.70 eV, but with an ε₂ of 5.5 that is too damped to count as a plasmon. The lowest zero that is sharp, or has little loss, is the plasmon at 15.10 eV.", "Up to 8 eV, the mean ε₂ of the transitions between bands has a local peak of 37 at 2.8 eV. For light polarised along a, the ε₂ of the transitions between bands is already over 1 at 0.3 eV, the lowest energy that is looked at, so no onset is given. A clear window, in which it stays under 1 just above the plasmon, is looked for only where the plasmon lies under 5 eV.", "At 633 nm, by axis, ε is 3.5 + 7.9i along a, 14 + 18i along b and 32 + 15i along c. Depending on the polarisation, it reflects 32% along a, 47% along b and 52% along c, a contrast of 19 points by the unrounded values.", "Between 0.5 and 5 eV, a small sphere of it in water absorbs with its most prominent peak at 1.60 eV, where its cross-section for each volume is 13 μm² per μm³ and ε is −3.2 + 5.2i for the polarisation that absorbs most. By 5 eV that cross-section has risen further, to 50. The sphere's plasmon needs ε₁ near −3.5 and a small ε₂.", "From 1.27 eV to 1.53 eV the crystal is hyperbolic: ε₁ is negative for one polarisation and positive for another, and in both larger in size than ε₂. The loss matters least at 1.35 eV, where ε is −12 + 6.4i along a, 13 + 13i along b and 7.8 + 4.4i along c. Its lower end is set by the positive ε₁, and just beyond it ε is 11 + 11i along b. Its upper end is set by the negative ε₁, and just beyond it ε is −5.2 + 5.3i along a.", "The remaining notes are on the crystal's structure and ground state.", "Another structure of this formula, one built by analogy with a form of SrSi, in space group Pnma, lies 41 meV per atom below the crystal."]}, "run_times": {"this_property": ["r²SCAN single point with independent-particle optics (8 atoms, 384 k-points, 74 bands, k·p interpolation between the k-points): 36 s on 4 vCPUs (AMD EPYC)."]}}